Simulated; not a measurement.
{"formula": "FrPtAtO6", "space_group": "P312", "property": "refractive index and optical absorption", "method": {"name": "r²SCAN by independent particles, moved to HSE06's gap, without excitons, local fields, phonons or spin–orbit coupling", "program": "dft", "known_error": "In our tests on 54 crystals with direct gaps over 1.2 eV, it missed the refractive index measured below the gap by 3% on average, while Abbe numbers were about a quarter too high, and absorption near the edge was often only half the measured."}, "notes": ["If p, d or f levels of Pt and At form a band edge, spin–orbit coupling mixes them, which can brighten a weak or forbidden transition, though not one that parity forbids.", "The onsets share the error of HSE06's gap. We have no test on such crystals, and in our tests on nine compounds of Pd, Pt or Ir without moments, none an oxide, fluoride or chloride, HSE06 missed the measured gap by 0.3 eV on average, either way.", "The remaining notes are on the crystal's structure and ground state.", "Nearly all the compounds of At and Fr from which the hull is built are copies of like elements' compounds, so a missing competing phase is likelier than usual.", "Spin–orbit coupling, left out unless a result names it, is strong in At. In our r²SCAN tests it raised four astatides' formation energies by 0.2 eV per At atom, lowered KAtF₄'s by as much, and narrowed the astatides' gaps by up to 0.9 eV.", "In our tests on compounds of Rh, Ir, Pd, Pt or Au with oxygen or a halogen, the gap in r²SCAN was typically 30 to 50% narrower than HSE06's, which may itself be too wide.", "With spin–orbit coupling a gap in r²SCAN is usually too narrow, so it needn't be nearer the real one than the gap without."], "caution": "Some of these results are doubtful; see the notes after them.", "values": {"refractive_index_at_long_wavelengths": 2.28, "electronic_permittivity": 5.19, "refractive_index_at_589_nm": 2.98, "refractive_index_at_589_nm_by_polarisation": {"across c": 3.35, "along c": 2.06}, "birefringence_at_long_wavelengths": 0.461, "birefringence_at_589_nm": 1.286, "abbe_number": null, "onset_of_direct_absorption_at_1_per_μm_eV": 2.27, "onset_above_band_gap_eV": 0.21, "onset_of_direct_absorption_at_10_per_μm_eV": 2.27, "direct_absorption_at_589_nm_per_μm": 0, "efficiency_of_an_ideal_solar_cell_0.5_μm_thick_by_direct_absorption_percent": 15.1}, "structure": {"cell": {"a": 5.348, "c": 7.007}, "sites": [["Fr", "1a", 0, 0, 0], ["Pt", "1d", "1/3", "2/3", 0.5], ["At", "1f", "2/3", "1/3", 0.5], ["O", "6l", 0.0096, 0.3728, 0.6573]], "relaxed_in": "r²SCAN", "starting_structure": "a guess, made by putting other elements into another crystal's structure, with its cell estimated from like compounds, by learned potentials and a fit to DFT's volumes"}, "ground_state": {"method": "r²SCAN", "program": "dft", "energy_above_hull_meV_per_atom": 64, "magnetic_order": "none"}, "notes_on_the_results": {"notes": ["Every transition is moved up by 0.98 eV, which makes the least direct gap 2.27 eV, as in HSE06. The band gap in HSE06 is 2.06 eV, and without phonons nothing is absorbed between the two.", "The transition across r²SCAN's least direct gap, at M, is weak: its Kane energy 2|p|²/m is 0.20 eV, as a mean over polarisations (0.29 across c and 0.01 along c). No transition at that point up to 3.0 eV higher has a mean Kane energy of 1 eV. But absorption is strong just above that gap, so the transition across the least direct gap doesn't describe the edge.", "The polarisations' onsets lie close together: their spread, from where one reaches 1 per μm to where all do, is 0.01 eV.", "Up to 9 eV, the mean ε₂, smoothed by 0.1 eV, has 6 peaks, of which the lowest in energy and the most prominent are 9.5 at 2.4 eV, 3.1 at 4.0 eV, 3.9 at 5.8 eV and 5.7 at 6.8 eV.", "The mean index doesn't rise from 656 nm to 486, where it is 2.66 and 1.82, so it has no Abbe number.", "Sunlight (AM1.5G) offers 13.3 mA/cm² above the band gap of 2.06 eV, of which a film 500 nm thick on a mirror, with no reflection at its front, absorbs 9.4 by direct transitions. With only the radiative loss of a perfect absorber with that gap, a film's efficiency would be 15.1%.", "Spin–orbit coupling, which is left out, narrows the least direct gap by 0.29 eV, and may move the onsets by as much. The absorption at 589 nm could then be much stronger."]}, "run_times": {"this_property": ["HSE06 single point with band energies (9 atoms, 81 k-points, bands at 4 k-points): 28 s on 16 vCPUs (AMD EPYC).", "r²SCAN single point with independent-particle optics, 2 runs (9 atoms, 108 k-points): 27 s (1 k-point for the optics, 19 empty bands) and 9.3 min (40 empty bands, k·p interpolation between the k-points) on 4 vCPUs (Intel Xeon).", "Together these used 47 vCPU-minutes."]}}